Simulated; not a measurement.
{"formula": "Sr2AlNbO6", "space_group": "Fm-3m", "property": "electronic permittivity and Born charges", "method": {"name": "HSE06 perturbation theory, with the ions held, on the structure from r²SCAN", "program": "dft", "known_error": "In our tests of HSE06 on 19 crystals without moments, the electronic permittivity was typically 2% from the measured one, and at worst 35% too low."}, "notes": ["The indices and the reflectance, at normal incidence, hold well below the gap and above the vibrations, and the polarisability is by Clausius and Mossotti's relation.", "Tensors have x along a and y in the plane of a and b, and a Born tensor is that of the atom at its site's listed position, with a row for each direction of the field.", "The structure's stability wasn't tested in HSE06.", "The remaining notes are on the crystal's structure and ground state.", "In a wide-gap oxide of Ti, V, Nb, Ta, Mo or W, the gap in r²SCAN is typically 0 to 15% below the measured edge of absorption, by our tests."], "structure": {"cell": {"a": 7.788}, "sites": [["Sr", "8c", 0.25, 0.25, 0.25], ["Al", "4a", 0, 0, 0], ["Nb", "4b", 0.5, 0.5, 0.5], ["O", "24e", 0.2455, 0, 0]], "relaxed_in": "r²SCAN", "starting_structure": "a calculated one from the Materials Cloud three-dimensional crystals database, as copied in the data set Massive Atomic Diversity"}, "values": {"electronic_permittivity": 4.04, "refractive_index": 2.01, "principal_refractive_indices": [2.011, 2.011, 2.011], "birefringence": 0.0, "reflectance_below_the_gap": 0.113, "electronic_polarisability_Å3_per_formula_unit": 14.2, "electronic_permittivity_tensor": [[4.04, 0, 0], [0, 4.04, 0], [0, 0, 4.04]], "born_charges_e": [{"site": "Sr", "mean": 2.55}, {"site": "Al", "mean": 4.06}, {"site": "Nb", "mean": 6.23}, {"site": "O", "mean": -2.57, "tensor": [[-3.89, 0, 0], [0, -1.91, 0], [0, 0, -1.91]]}]}, "ground_state": {"method": "r²SCAN", "program": "dft", "energy_above_hull_meV_per_atom": 0, "magnetic_order": "none"}, "run_times": {"this_property": ["HSE06 single point (10 atoms, 3×3×3 k-mesh): 6 s on 16 vCPUs (AMD EPYC).", "HSE06 DFPT permittivity and Born charges with their ground state (10 atoms, 3×3×3 k-mesh, 4×4×4 k-mesh for the field's response in a reduced basis, 3×3×3 k-mesh for the exact exchange in that response): 2.9 min on 16 vCPUs (AMD EPYC).", "Together these used 47 vCPU-minutes."]}}